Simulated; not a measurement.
{"material": "amorphous HfAl₂O₅", "defect": "N in place of O", "method": "These results are calculated by density functional theory, in the hybrid HSE06 unless a key names another functional. The film is modelled by 6 periodic cells, with no surface, which were chosen from 8 for a low energy and a wide gap. First the learned potential PET-MAD-S 1.6 quenched them from the melt at about 70 K/ps, with springs to keep hot anions from pairing. r²SCAN then aged each by keeping whichever of over 100 local disturbances lowered it, and r²SCAN+rVV10 relaxed it to zero stress. Plain r²SCAN then relaxed its atoms once more. Each site is a random O atom of a cell. The film only relaxes about the defect, and isn't melted or annealed with it, so an impurity that was there during growth may be bonded otherwise. Our plane-wave PAW DFT code relaxed each charge at fixed volume and spin, first in r²SCAN (500 eV) from distorted starts and from the neighbouring charges' structures, and then in HSE06 (450 eV) from the best of those, at the k-point (¼, ¼, ¼), with Γ too for the band edges. Spin–orbit coupling and zero-point motion are left out. Charged cells have Kumagai and Oba's correction, and vertical levels that of Gake et al., both in our own code, with the film's dielectric constants from perturbation theory in r²SCAN, at Γ in one to three of its cells.", "known_error": "In our tests, mostly on vacancies, H and main-group guests in oxides and nitrides, a site's thermodynamic level in HSE06 moved by 0.05 eV in VASP at the same structures (root mean square), by 0.2 in a cell four times as large, and by 0.2 with 60% more starts, which moved a mean of six sites by 0.1. Most hardly moved, and a few by 1 eV or more. Those starts moved HSE06's vertical levels by 0.4 eV, and formation energies in both HSE06 and r²SCAN by 0.2, apart from two sites in Si₃N₄. Where we compared them, HSE06's gaps of such cells lay from about 1.5 eV under measured ones (SiO₂ and AlN) to about 1 over (Nb₂O₅), so whether a level near an edge is in a real film's gap isn't settled.", "check_against_measurements": "In HSE06, eleven vertical levels in amorphous oxides were 0.9 eV from measured absorption, photoemission and detrapping energies (root mean square), which misses our bar of 0.6, though an absorption also has the attraction that these leave out. The error in a change was 1.2 eV, against 2.1 for predicting none. HSE06's thermodynamic levels in two silicate glasses failed against redox potentials in melts: under 80% of pairs were in order, and changes were worse than predicting none. A melt compensates each charge and these cells don't, and the errors follow the defect's charge, by about 1 eV for each unit.", "definitions": "A level is the Fermi level at which two relaxed charges are equal in energy, whatever barrier lies between them. A vertical level keeps the atoms of its first charge, and has no attraction between electron and hole. Each method's edges are its own highest filled and lowest empty levels of the same cell with nothing added. They can be tail states, and they and the film's own traps can lie on the miscoordinated atoms that a fast quench leaves. U is the level at which a charge gains an electron less that at which it loses one. It is given only at sites where every carrier is on or beside the defect, so its mean needn't be the difference of the mean levels. A carrier counts as spread if under about half of it lies in a sphere of 15 atoms' volume. So small a cell can't hold a shallow, hydrogen-like state. A state with no unpaired electron is spin-restricted. Each method has its own state of each charge, which is the lowest that it found, except that one with a spread carrier has to be 0.7 eV lower to count, and one with a carrier trapped elsewhere 0.5 eV. Charges that weren't tried can be lower, as the film itself can trap further carriers. A bond is any contact within 0.45 Å of the covalent radii's sum that no third atom bridges at over 80°. Formation energies have the Fermi level at the method's own valence edge, and exchange atoms with N₂ molecules and O₂ molecules. They leave out what the glass itself gained, where undoing the defect shows a gain. An atom's spin or share is that in its Voronoi cell.", "charges_tried": ["+1", "0", "−1"], "site": "3 of 6", "place_angstrom": [6.33, 5.11, 3.8], "bonds_of_the_O_that_was_there_in_r2scan": "Al at 1.75, Al at 1.79, Al at 2.00 Å", "the_host_cells_atoms_by_number_of_bonds_in_r2scan": {"Al": {"4": 9, "5": 15, "6": 4}, "Hf": {"6": 4, "7": 8, "8": 2}, "O": {"2": 1, "3": 47, "4": 22}}, "structure_before_relaxing_made_from_the_r2scan_host": {"lattice_angstrom": [[10.481, 0.263, -0.038], [0.264, 10.59, -0.136], [-0.039, -0.135, 10.837]], "positions_angstrom": {"Al1": [2.54, 3.18, 4.39], "Al2": [7.61, 3.88, 3.61], "Al3": [4.09, 4.8, 6.17], "Al4": [2.14, 8.14, 10.09], "Al5": [4.67, 5.15, 3.28], "Al6": [9.76, 1.92, 10.57], "Al7": [1.59, 0.49, 8.94], "Al8": [3.72, 10.26, 3.5], "Al9": [9.7, 6.68, 6.04], "Al10": [6.31, 9.16, 2.06], "Al11": [3.95, 3.42, 10.56], "Al12": [9.69, 4.06, 1.84], "Al13": [10.24, 7.91, 8.89], "Al14": [7.59, 6.3, 1.47], "Al15": [4.96, 1.39, 8.42], "Al16": [0.6, 8.87, 3.81], "Al17": [2.54, 2.82, 7.79], "Al18": [7.03, 5.8, 5.54], "Al19": [2.71, 5.88, 8.88], "Al20": [3.35, 7.82, 2.44], "Al21": [9.65, 8.5, 0.91], "Al22": [8.26, 8.24, 3.76], "Al23": [1.1, 8.61, 6.72], "Al24": [0.82, 0.79, 4.53], "Al25": [1.73, 5.48, 1.15], "Al26": [1.81, 6.0, 4.28], "Al27": [3.59, 10.35, 6.35], "Al28": [10.05, 3.88, 5.13], "Hf29": [7.59, 8.49, 7.12], "Hf30": [4.67, 6.72, 10.85], "Hf31": [1.92, 1.95, 1.38], "Hf32": [9.55, 1.03, 7.12], "Hf33": [7.17, 3.52, 10.49], "Hf34": [4.58, 7.74, 7.24], "Hf35": [7.5, 0.05, 9.79], "Hf36": [8.48, 0.85, 2.29], "Hf37": [7.74, 6.49, 9.3], "Hf38": [5.11, 1.92, 2.23], "Hf39": [4.42, 10.18, 0.06], "Hf40": [10.28, 4.29, 8.42], "Hf41": [7.05, 3.12, 7.06], "Hf42": [6.4, 0.3, 5.38], "O43": [5.92, 7.19, 5.9], "O44": [7.96, 4.56, 1.71], "O45": [9.86, 8.2, 7.03], "O46": [2.31, 8.97, 3.36], "O47": [3.54, 5.99, 7.27], "O48": [9.78, 6.16, 9.02], "O49": [5.51, 3.45, 0.78], "O50": [1.46, 7.47, 8.39], "O51": [1.8, 4.37, 8.51], "O52": [10.19, 2.38, 1.48], "O53": [0.83, 7.2, 5.14], "O54": [5.82, 8.59, 0.39], "O55": [3.98, 3.45, 3.28], "O56": [5.61, 10.54, 9.31], "O57": [8.08, 6.46, 7.06], "O58": [5.83, 0.27, 1.38], "O59": [9.23, 0.88, 9.25], "O60": [10.29, 5.06, 6.48], "O61": [0.83, 10.07, 7.77], "O62": [8.57, 6.69, 4.64], "O63": [2.51, 3.87, 0.84], "O64": [0.13, 5.12, 1.5], "O65": [9.0, 2.91, 7.6], "O66": [8.76, 10.03, 0.68], "O67": [7.3, 4.57, 8.74], "O68": [1.02, 1.2, 10.51], "O69": [7.99, 1.82, 0.42], "O70": [9.35, 3.62, 10.21], "O71": [10.23, 0.31, 3.19], "O72": [5.78, 4.56, 6.37], "O73": [2.15, 6.3, 10.61], "O74": [7.14, 7.6, 2.54], "O75": [0.38, 8.28, 10.57], "O76": [5.58, 1.7, 6.75], "O77": [7.02, 2.29, 3.01], "O78": [7.91, 10.47, 7.52], "O79": [7.94, 1.5, 5.73], "O80": [4.77, 8.89, 3.0], "O81": [2.9, 8.75, 6.54], "O82": [3.98, 2.82, 8.86], "O83": [4.47, 6.33, 1.99], "O84": [0.94, 2.09, 8.15], "O85": [2.09, 6.49, 2.61], "O86": [7.81, 9.14, 5.25], "O87": [3.59, 5.64, 4.64], "O88": [0.47, 9.8, 5.34], "O89": [3.74, 1.65, 11.16], "O90": [6.23, 7.64, 8.49], "O91": [0.09, 1.95, 5.62], "O92": [8.02, 4.15, 5.43], "O93": [2.73, 9.84, 9.73], "O94": [4.16, 5.06, 9.86], "O95": [9.83, 8.37, 2.75], "O96": [8.5, 8.55, 9.11], "O97": [3.12, 0.86, 7.83], "O98": [5.28, 9.72, 6.41], "O99": [4.96, 0.77, 4.01], "O100": [6.61, 2.11, 9.07], "O101": [3.21, 0.46, 2.07], "O102": [6.57, 5.88, 0.04], "O103": [3.09, 3.32, 6.12], "O104": [1.64, 2.03, 3.42], "O105": [3.3, 8.44, 0.77], "O106": [1.22, 4.37, 4.44], "O107": [2.6, 0.41, 5.05], "O108": [7.59, 10.04, 3.11], "O109": [8.67, 7.14, 0.4], "O110": [3.78, 7.56, 9.22], "O111": [9.38, 3.67, 3.52], "N112": [6.33, 5.11, 3.8]}}, "gap_in_hse06_ev": 5.73, "gap_in_r2scan_ev": 4.53, "levels": [{"charges": "+1/0", "above_valence_edge_in_hse06_ev": 1.78, "below_conduction_edge_in_hse06_ev": 3.95, "above_valence_edge_in_r2scan_ev": 0.77}, {"charges": "0/−1", "above_valence_edge_in_hse06_ev": 2.03, "below_conduction_edge_in_hse06_ev": 3.7, "above_valence_edge_in_r2scan_ev": 1.24}], "vertical_levels": [{"from_charge": "0", "to_charge": "−1", "above_valence_edge_in_hse06_ev": 4.13, "below_conduction_edge_in_hse06_ev": 1.6}, {"from_charge": "−1", "to_charge": "0", "above_valence_edge_in_hse06_ev": 0.04, "below_conduction_edge_in_hse06_ev": 5.69}], "u_by_charge_in_hse06_ev": {"0": 0.25}, "states_in_hse06": [{"charge": "+1", "unpaired_electrons": 0, "carriers": "on or beside the defect", "lowest_of_the_charges_tried_at_fermi_levels": "below 1.78 eV", "formation_energy_in_hse06_ev": 3.4, "formation_energy_in_r2scan_ev": 4.39, "correction_included_in_hse06_ev": 0.12, "bonds_of_the_added_N": "O at 1.55, Al at 1.89, Al at 1.95, Al at 2.00 Å", "new_bonds_between_anions": ["O72–N112 at 1.55 Å"], "other_minima": [{"uncorrected_energy_over_this_in_hse06_ev": 0.97, "unpaired_electrons": 2, "carriers": "some trapped elsewhere in the film"}], "unpaired_electrons_tried_in_either_method": [0, 2], "starts": {"HSE06": 2, "r²SCAN": 14}, "largest_force_ev_per_angstrom": 0.032, "relaxed_positions_of_atoms_that_moved_over_0.15_angstrom": {"Al2": [7.52, 3.35, 4.21], "Al3": [3.96, 4.78, 6.06], "Al12": [9.57, 4.06, 2.02], "Al18": [7.23, 5.96, 5.47], "Al26": [1.69, 5.98, 4.18], "Hf29": [7.65, 8.65, 7.11], "Hf32": [9.73, 1.02, 7.19], "O43": [5.88, 7.04, 5.9], "O44": [7.96, 4.62, 1.54], "O47": [3.69, 5.87, 7.33], "O55": [3.85, 3.4, 3.23], "O57": [8.13, 6.64, 7.03], "O64": [0.11, 5.05, 1.64], "O72": [5.62, 4.26, 5.69], "O78": [8.07, 10.67, 7.34], "O79": [7.59, 1.93, 5.38], "O87": [3.43, 5.62, 4.6], "O90": [6.28, 7.78, 8.43], "O92": [8.09, 4.33, 5.74], "O111": [9.18, 3.64, 3.67], "N112": [6.14, 4.73, 4.32]}}, {"charge": "0", "unpaired_electrons": 1, "carriers": "on or beside the defect", "lowest_of_the_charges_tried_at_fermi_levels": "above 1.78 eV and below 2.03 eV", "formation_energy_in_hse06_ev": 5.19, "formation_energy_in_r2scan_ev": 5.16, "bonds_of_the_added_N": "Al at 1.84, Al at 1.93, Al at 2.01 Å", "atoms_with_most_spin": [{"atom": "N112", "spin": 0.84}], "unpaired_electrons_tried_in_either_method": [1], "starts": {"HSE06": 1, "r²SCAN": 12}, "largest_force_ev_per_angstrom": 0.026, "relaxed_positions_of_atoms_that_moved_over_0.15_angstrom": {"Al2": [7.55, 3.38, 4.15], "Al12": [9.61, 4.03, 1.99], "Hf32": [9.7, 1.01, 7.18], "O44": [8.01, 4.6, 1.5], "O64": [0.15, 5.01, 1.62], "O77": [7.04, 2.2, 2.84], "O78": [8.04, 10.62, 7.35], "O79": [7.55, 1.94, 5.35], "O92": [8.14, 4.3, 5.67], "O111": [9.24, 3.59, 3.63], "N112": [6.34, 4.86, 3.93]}}, {"charge": "−1", "unpaired_electrons": 0, "lowest_of_the_charges_tried_at_fermi_levels": "above 2.03 eV", "formation_energy_in_hse06_ev": 7.22, "formation_energy_in_r2scan_ev": 6.4, "correction_included_in_hse06_ev": 0.13, "bonds_of_the_added_N": "Al at 1.80, Al at 1.82, Al at 2.04, Al at 2.08 Å", "unpaired_electrons_tried_in_either_method": [0], "starts": {"HSE06": 1, "r²SCAN": 7}, "largest_force_ev_per_angstrom": 0.02, "relaxed_positions_of_atoms_that_moved_over_0.15_angstrom": {"Al14": [7.34, 6.13, 1.77], "Al16": [0.56, 9.03, 3.67], "Al18": [7.07, 5.82, 5.39], "Al21": [9.53, 8.39, 0.92], "Hf37": [7.71, 6.48, 9.47], "O44": [8.01, 4.41, 1.52], "O53": [0.89, 7.11, 5.33], "O102": [6.47, 5.87, 0.16], "O109": [8.55, 7.0, 0.56], "N112": [6.53, 5.29, 3.49]}}]}